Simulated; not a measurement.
{"formula": "Y6RhSb2", "space_group": "P-62m", "property": "plasma frequency and Fermi velocity", "method": {"name": "r²SCAN+rVV10", "program": "The DFT code and BoltzTraP2 26.3.1", "known_error": "In our tests on 28 metals, its plasma frequencies missed the measured ones by 13% in the median and were mostly too high, most of all in the magnets Fe and FeSn, at 1.7 and 2.6 times the measured."}, "notes": ["BoltzTraP2 interpolated the bands from 90 irreducible k-points. The sums over the Fermi surface are at 300 K, without spin–orbit coupling. The plasma frequency is Drude's, unscreened. All electrons are taken to have one mean free path λ, which isn't calculated. Correlations that make electrons heavier are left out.", "These are the figures of the magnetic order that is given, and can change much with that order.", "The remaining notes are on the crystal's structure and ground state.", "r²SCAN+rVV10 can give a metal moments that are too large, or that the real one lacks, and can choose the wrong order."], "values": {"plasma_frequency_eV": 1.98, "rms_fermi_velocity_1e5_m_per_s": 2.93, "resistivity_times_mean_free_path_1e-16_ohm_m2": 40.2, "lowest_plasma_frequency_eV": 1.42, "highest_plasma_frequency_eV": 2.79, "resistivity_times_mean_free_path_along_best_axis_1e-16_ohm_m2": 22.8, "resistivity_times_mean_free_path_along_worst_axis_1e-16_ohm_m2": 65.1, "spin_polarisation_of_current_percent": 42}, "structure": {"cell": {"a": 8.263, "c": 4.118}, "sites": [["Y", "3f", 0.403, 0, 0], ["Y", "3g", 0.7587, 0, 0.5], ["Rh", "1a", 0, 0, 0], ["Sb", "2d", "1/3", "2/3", 0.5]], "relaxed_in": "r²SCAN+rVV10", "starting_structure": "a calculated one from the Open Quantum Materials Database"}, "ground_state": {"method": "r²SCAN+rVV10", "program": "dft", "energy_above_hull_meV_per_atom": 9, "magnetic_order": "ferromagnetic"}, "notes_on_the_results": {"notes": ["The plasma frequency is 1.42 eV in the ab plane and 2.79 along c, with a root mean square of 1.98.", "The resistivity times λ is 65.1 × 10⁻¹⁶ Ω m² in the ab plane and 22.8 along c, with a harmonic mean of 40.2.", "The mean plasma frequency is 1.67 eV for the majority spin and 1.07 eV for the minority spin, which add in squares. In these sums the two spins have 0.25 and 0.22 states per eV and atom, with root-mean-square velocities of 3.39 and 2.31 × 10⁵ m/s. With one relaxation time, the current's spin polarisation is 42%, in favour of the majority spin."]}, "run_times": {"this_property": ["r²SCAN+rVV10 single point with band energies, 3 runs (9 atoms, 432 k-points, spin-polarised): from 23 s (bands at 42 k-points) to 48 s (bands at 320 k-points) on 16 vCPUs (AMD EPYC), summing to 98 s.", "BoltzTraP2, band interpolation and Boltzmann transport, 2 runs (9 atoms): 3 s (13 bands, 42 irreducible k-points) and 3 s (14 bands, 90 irreducible k-points) on 4 vCPUs (AMD EPYC).", "Together these used 27 vCPU-minutes."]}}